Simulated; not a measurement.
{"formula": "HfO2", "space_group": "Pca2_1", "property": "vacancy", "of": {"defect": "O vacancy", "site": ["O", "4a", 0.2321, 0.9611, 0.7499], "charge": 0}, "method": {"name": "r²SCAN supercell, relaxed in a fixed cell", "program": "dft", "known_error": "In 25 pure metals the vacancy's energy was 0.3 eV from the measured one on average and up to 1.1 eV off, and O's in twelve oxides 0.8 eV and up to 1.9; no alloy or metallic compound was checked, and of magnetic compounds only two oxides, whose O vacancies were 0.3 and 0.9 eV too high."}, "notes": ["It is in a supercell of 96 atoms that repeats every 10.5 Å.", "In the compound the chemical potential of O is at most its element's, and wherever it is lower, the vacancy costs less by as much.", "Only the neutral defect was calculated, though in a crystal with a gap a charged one may cost less.", "An element's sites are numbered in the order in which the structure lists them.", "The values leave out spin–orbit coupling.", "The remaining notes are on the crystal's structure and ground state.", "The gap in r²SCAN is typically 20 to 30% too narrow, by our tests."], "structure": {"cell": {"a": 5.247, "b": 5.031, "c": 5.06}, "sites": [["Hf", "4a", 0.0325, 0.233, 0], ["O", "4a", 0.133, 0.43, 0.3602], ["O", "4a", 0.2321, 0.9611, 0.7499]], "relaxed_in": "r²SCAN", "starting_structure": "a calculated one from the Materials Project"}, "values": {"formation_energy_with_its_atom_put_in_its_element_eV": 6.58, "the_same_with_no_atom_moved_eV": 6.69, "element_as": "O₂ molecules", "change_of_net_moment_muB": 0.0}, "ground_state": {"method": "r²SCAN", "program": "dft", "energy_above_hull_meV_per_atom": 20, "magnetic_order": "none"}, "notes_on_the_results": {"notes": ["Of the sites that DFT relaxed, the cheapest is O2.", "Relaxing moves the nearest atoms: 4 Hf by 0.01 Å inwards on average; 3 O by 0.06 Å inwards on average.", "The crystal's gap in r²SCAN is 4.94 eV, and the vacancy leaves 2.0 electrons in it, about 2.6 eV above the valence band. Its empty levels lie down to about 0.2 eV under the conduction band.", "A learned potential (PET-OMat) gave DFT its first guesses, and found no other low minimum by pushing the atoms around this vacancy. Also relaxed: O1, 0.28 eV higher (its largest move is O's 0.07 Å and its highest filled level lies about 2.9 eV above the valence band).", "The remaining notes are on the crystal's structure and ground state.", "The crystal lies 20 meV per atom above another structure of this formula, a measured one (COD 1528988) in space group P2_1/c."]}, "run_times": {"this_property": ["The learned potential PET-OMat, relaxations of a supercell with a vacancy (95 atoms, 2 defect positions): 1.7 min on 16 vCPUs (Intel Xeon).", "r²SCAN relaxation in a fixed cell, 3 runs (9 k-points): from 57 s (96 atoms, 4 steps) to 2.1 min (95 atoms, 7 steps) on 16 vCPUs (AMD EPYC), summing to 4.8 min.", "r²SCAN single point, 7 runs (95 atoms): from 47 s (9 k-points) to 1.9 min (9 k-points, spin-polarised) on 16 vCPUs, summing to 11 min.", "r²SCAN single point, 2 runs (12 atoms): 8 s (72 k-points) and 16 s (216 k-points) on 4 vCPUs (AMD EPYC).", "Together these used 4.6 vCPU-hours.", "Its runs, timed or not, include those on the perfect crystal, but not any shared ones behind its element's energy."]}}